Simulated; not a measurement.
{"formula": "Rb5AgAs2", "space_group": "P6_3/mmc", "property": "relaxed structure and formation energy", "method": {"name": "r²SCAN+rVV10", "program": "dft"}, "notes": ["A learned potential took the relaxation's first steps, and DFT finished it. No distortion of lower symmetry was looked for, except any that an order of spins or orbitals brings, so the crystal may be unstable against one.", "The hull is built from a list of measured and predicted phases of these elements, in the same method. Most of those were relaxed by a learned potential and then loosely by DFT, which in a few left the potential's cell as it was.", "In our tests the cohesive energies of 22 transition metals missed by 0.4 eV per atom on average, and a compound carries its elements' errors in proportion.", "A label such as Rb1 counts that element's sites, in the structure's order.", "The formation energy is relative to bcc Rb, fcc Ag and grey As."], "caution": "Some of these results are doubtful; see the notes after them.", "values": {"formation_energy_eV_per_atom": -0.438, "energy_above_hull_meV_per_atom": 6, "cohesive_energy_eV_per_atom": 2.12, "band_gap_eV": 0.4, "gap_is_direct": false, "least_direct_gap_eV": 0.6, "density_g_per_cm3": 3.74, "volume_Å3_per_atom": 38.07, "magnetic_order": "none", "dimensions_of_bonding": 3, "is_polar": false, "nearest_neighbours_Å": {"Ag–As": 2.51, "Rb–As": 3.43, "Rb–Ag": 3.44}, "neighbours": {"Rb1": "3 Ag at 3.44 Å and 8 Rb (2 at 3.95 and 6 at 4.01 Å)", "Rb2": "3 As at 3.47 Å, 7 Rb (3 at 3.93, 3 at 4.01 and 1 at 4.10 Å) and 3 Ag at 4.01 Å", "Rb3": "4 As (1 at 3.43 and 3 at 3.73 Å) and 7 Rb (3 at 3.93, 1 at 3.95 and 3 at 3.97 Å) [RbAs₄ tetrahedron, angles 106 to 113°]", "Ag": "2 As at 2.51 Å (180° apart) and 3 Rb at 3.44 Å", "As": "1 Ag at 2.51 Å and 7 Rb (1 at 3.43, 3 at 3.47 and 3 at 3.73 Å) [AsAgRb₇ cube]"}, "lowest_mixture_of_other_formulas": [{"formula": "Rb2AgAs", "space_group": "Cmcm", "share_of_atoms": 0.5, "formation_energy_eV_per_atom": -0.463, "structure_is_by_analogy": true}, {"formula": "Rb3As", "space_group": "P6_3cm", "share_of_atoms": 0.5, "formation_energy_eV_per_atom": -0.42, "structure_is_by_analogy": true}], "energy_above_that_mixture_meV_per_atom": 3}, "structure": {"cell": {"a": 5.965, "c": 19.767}, "sites": [["Rb", "2c", "1/3", "2/3", 0.25], ["Rb", "4e", 0, 0, 0.1462], ["Rb", "4f", "1/3", "2/3", 0.0501], ["Ag", "2d", "1/3", "2/3", 0.75], ["As", "4f", "1/3", "2/3", 0.6232]], "relaxed_in": "r²SCAN+rVV10", "before_relaxation": {"source": "a calculated one, made by putting other elements into a structure from the Materials Project or the Crystallography Open Database and relaxing it with the learned potential PET-OMat", "space_group": "P6_3/mmc", "cell": {"a": 6.108, "c": 20.202}, "sites": [["Rb", "2c", "1/3", "2/3", 0.25], ["Rb", "4e", 0, 0, 0.1436], ["Rb", "4f", "1/3", "2/3", 0.0491], ["Ag", "2d", "1/3", "2/3", 0.75], ["As", "4f", "1/3", "2/3", 0.6239]]}}, "notes_on_the_results": {"notes": ["With a gap as narrow as this crystal's, r²SCAN+rVV10 can put the wrong valley lowest, as it does in Ge.", "In a separate calculation of its elastic constants at 0 K, a strain lowered the structure's energy, so it came out mechanically unstable. These values are for it undistorted.", "The crystal lies 6 meV per atom above another structure of this formula, one from Alexandria in space group R-3m. That structure has a formation energy of −0.444 eV per atom and 35.6 Å³ per atom, and is listed with 8 atoms in its primitive cell. On its own mesh of k-points, that structure's gap is 0.9 eV in r²SCAN+rVV10 (a full calculation, which looks between those k-points, may find it up to 1 eV narrower, or closed).", "No moments survive from a start with parallel spins.", "The band gap is indirect, from M to Γ. The least direct gap lies at Γ.", "In r²SCAN+rVV10, a gap as narrow as this crystal's is often half the real one, or less."], "on_the_method": {"known_error": "On compounds with a large volume per atom in our tests, it missed measured formation enthalpies by 0.06 eV per atom and volumes by 1.7% on average. Its competing phases and elements may have used any of our builds. Put on one zero, their energies agreed within 0.13 meV per atom in nine of ten, but about one magnetic run in fifty ended in another state."}}, "run_times": {"relaxation_and_ground_state": ["The learned potential PET-MAD, first guess at the structure, which DFT may not use (16 atoms): 8 s on 4 vCPUs (AMD EPYC).", "r²SCAN+rVV10 single point, 2 runs (16 atoms): 19 s (96 k-points) and 26 s (32 k-points, spin-polarised) on 4 vCPUs (Intel Xeon).", "r²SCAN+rVV10 relaxation, 2 runs (16 atoms): 8 s (98 k-points, 2 steps) and 9 s (50 k-points, 7 steps) on 16 vCPUs.", "r²SCAN+rVV10 single point with band energies, 2 runs (16 atoms, 54 k-points): 8 s (bands at 45 k-points) and 9 s (bands at 18 k-points) on 16 vCPUs.", "Together these used 13 vCPU-minutes."]}}